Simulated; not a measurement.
{"formula": "RuZn2", "space_group": "I4_1/amd", "property": "magnetocrystalline anisotropy and orbital moments", "method": {"name": "r²SCAN with spin–orbit coupling, in the projected form, by second variation, summed by tetrahedra, without the spins' canting", "program": "dft", "known_error": "On 20 ferromagnetic metals in our tests, given their measured structures and orders, it had the measured easy direction for 16 and the anisotropy constant within a factor of two for 10, but another order can reverse its sign. r²SCAN has no unique form for spins that can tilt. On 60 random magnets with small cells, in the DFT code but with smearing, older PAW data and coarser k-meshes, the spin–orbit part in its multicollinear form, which we trust less, differed from the projected form's by a median of 21%, and had the other sign for 6."}, "notes": ["The anisotropy is for 0 K, and includes the dipolar energy. We haven't tested the orbital moments against measurements.", "The remaining notes are on the crystal's structure and ground state.", "r²SCAN can give a metal moments that are too large, or that the real one lacks, and can choose the wrong order."], "caution": "The crystal's structure or ground state is in some doubt; see the notes after the results.", "values": {"anisotropy_constant_MJ_per_m3": -1.11, "anisotropy_energy_meV_per_magnetic_atom": -0.28, "easy_plane_at_right_angles_to": "c", "direction_is_clear_of_the_k_point_error": true, "field_that_turns_it_out_of_the_plane_T": 10, "spin_magnetisation_T": 0.28, "orbital_moments_μB": {"spins along c": {"Ru": 0.054}, "spins along a": {"Ru": 0.074}}}, "structure": {"origin_choice": 2, "cell": {"a": 3.734, "c": 23.539}, "sites": [["Ru", "8e", 0, 0.25, 0.2984], ["Zn", "8e", 0, 0.25, 0.1249], ["Zn", "8e", 0, 0.25, 0.7871]], "relaxed_in": "r²SCAN", "starting_structure": "a calculated one from the Alexandria database"}, "ground_state": {"method": "r²SCAN", "program": "dft", "energy_above_hull_meV_per_atom": 62, "magnetic_order": "ferromagnetic"}, "notes_on_the_results": {"notes": ["Spin–orbit coupling is added to the collinear state by second variation. In r²SCAN the spin moments within atomic spheres are Ru 0.94 μB.", "The spins lie in the plane at right angles to c. Along c they cost 0.284 meV per magnetic atom more, so K = −1.11 MJ/m³, to within about 0.16 from the k-points and how they are summed.", "In meV per magnetic atom, the energy along a less that along c is made of −0.205 from spin–orbit coupling in second variation with smearing, −0.081 from removing the smearing and +0.001 from the dipolar fields between the atoms (without a sample's shape). Half the change in each element's spin–orbit energy is Ru −0.151, Zn −0.003. That splits what two elements cause together equally between them, and would add up to the first part if second order were exact.", "Orbital moments are means over a site's atoms, projected on orthogonalised (Löwdin) atomic orbitals, in second variation, and positive where parallel to the atom's spin.", "As a magnet it has no easy axis, and so no magnetic hardness.", "The dipolar part is summed over the spin density of the run without spin–orbit coupling. It leaves out each atom's field on itself, taking an atom to be all the points that lie nearest to it.", "In its projected form, r²SCAN sees the spin density only along the direction that is being tested, so a tilt of the spins away from that direction has no exchange field. Symmetry lets the spins cant when they lie along some of these directions. The projected form leaves out the energy of that canting, which can exceed the whole anisotropy, and reverse its sign.", "The finest k-mesh has 7,776 points. The directions' energies are summed on it by tetrahedra, which have no smearing but converge more slowly with the k-mesh. The density, the spin and orbital moments and the elements' shares have a Gaussian smearing of 0.1 eV. The PAW data and the cutoff, of 495 eV, are the defaults of the DFT code.", "The remaining notes are on the crystal's structure and ground state.", "The ground state leaves out spin–orbit coupling, which is strong on Ru, and can change or remove the moments, and with them the order and any gap."]}, "run_times": {"this_property": ["r²SCAN single point (12 atoms, 288 k-points, spin-polarised): 33 s on 4 vCPUs (Intel Xeon).", "NumPy and SciPy, dipolar sum over the spin density: 7 s on 4 vCPUs (Intel Xeon).", "r²SCAN single point with force-theorem magnetic anisotropy, continued from the converged state, 2 runs (12 atoms, 288 k-points, spin-polarised): 6.2 min (2,304-point k-mesh for the non-self-consistent bands) and 15 min (7,776-point k-mesh for the non-self-consistent bands) on 4 vCPUs (Intel Xeon).", "Together these used 89 vCPU-minutes."]}}